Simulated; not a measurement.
{"formula": "Ca2RuAl3", "space_group": "P6_3/mmc", "property": "electric field gradients and quadrupole couplings", "method": {"name": "r²SCAN", "program": "dft", "known_error": "In our tests on 74 crystals, 83 quadrupole couplings of various elements lay typically 10% from the measured ones, and within 25% four times in five, though small ones can be far off."}, "notes": ["The gradients are for atoms at rest. Vzz is the tensor's principal value of largest size. A coupling is the size of eQVzz/h, for the isotope's tabulated quadrupole moment Q (Stone, IAEA, INDC(NDS)-0833, 2021)."], "caution": "Some of these results are doubtful; see the notes after them.", "structure": {"cell": {"a": 5.6, "c": 8.75}, "sites": [["Ca", "4f", "1/3", "2/3", 0.0522], ["Ru", "2a", 0, 0, 0], ["Al", "6h", 0.8422, 0.6844, 0.25]], "relaxed_in": "r²SCAN", "starting_structure": "a calculated one from the Alexandria database"}, "values": {"sites": {"Ca": {"Vzz_1e21_V_per_m2": 2.75, "asymmetry": 0.0, "isotope": "43Ca", "quadrupole_coupling_size_MHz": 2.71, "highest_NQR_line_MHz": 0.582}, "Ru": {"Vzz_1e21_V_per_m2": -5.26, "asymmetry": 0.0, "isotope": "101Ru", "quadrupole_coupling_size_MHz": 58.5, "highest_NQR_line_MHz": 17.5}, "Al": {"Vzz_1e21_V_per_m2": -2.78, "asymmetry": 0.48, "Vzz_axis": "along c", "isotope": "27Al", "quadrupole_coupling_size_MHz": 9.86, "highest_NQR_line_MHz": 2.84}}}, "ground_state": {"method": "r²SCAN", "program": "dft", "energy_above_hull_meV_per_atom": 48, "magnetic_order": "none"}, "notes_on_the_results": {"notes": ["By Löwdin's projections, Al's p orbital along the axis of Vzz holds 0.91 electrons, and the two across it 0.72 each on average. These counts move charge from anions to cations, so they compare only between sites with like neighbours, and to about 0.03 electron. In our tests an imbalance of under 0.2 electron followed the gradient poorly.", "At Ca and Ru, a coarser mesh of k-points may change the gradient by up to a quarter, or by 0.04 × 10²¹ V/m² where it is small."]}, "run_times": {"this_property": ["r²SCAN single point with electric field gradients (12 atoms, 1,152 k-points): 8 s on 16 vCPUs (AMD EPYC).", "r²SCAN single point with electric field gradients (12 atoms, 486 k-points): 12 s on 4 vCPUs (AMD EPYC).", "r²SCAN single point (12 atoms, 486 k-points): 18 s on 4 vCPUs (AMD EPYC).", "Together these used 4.1 vCPU-minutes."]}}